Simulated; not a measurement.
{"material": "amorphous Ta₆₄Si₃₀Te₆ oxide", "family": "optical oxide films and glasses", "design": {"base": "Ta", "second": "Si", "second_percent": 30, "third": "Te", "third_percent": 6, "fourth": null, "fourth_percent": 0}, "nominal_atomic_percent": {"O": 69.88, "Si": 9.04, "Ta": 19.28, "Te": 1.81}, "method": "One cell of this glass, which learned potentials quenched from the melt and DFT then relaxed. One cell's values scatter about the glass's. Springs kept the hot anions from pairing. So fast a quench leaves more disorder than a real glass has, and the composition may really crystallise or unmix. VASP then calculated the cells in r²SCAN+rVV10 at one k-point, without spin. A cell counts as relaxed if no force is over 0.15 eV/Å. A learned potential proposes how the ions follow a strain or a field, and directions in which it slides are pinned. That can leave one cell's modulus a fifth too high. The moduli are Voigt's averages, an upper bound. Neighbours are counted within 1.32 times the cation's usual distance to its three nearest anions, and their means are over the cations. The mean bond length averages each kind of bond's median. The formation energy is from the elements' crystals and molecules, whose runs had their own cutoff and k-meshes, with no correction. The electrons' responses are plain r²SCAN's. The spectrum is of independent electrons on a finer mesh, with the empty bands raised by HSE06's shift. Tauc's line is fitted where α is 30,000 to 200,000 per cm, and no gap is given where it ends well below the cells' lowest transitions. The index is at 633 nm, from ε∞ in a finite field, with that spectrum's dispersion.", "check_against_measurements": {"summary": "Against measurements on dense films and bulk glasses of oxides and oxynitrides, this method's mean error, and its root-mean-square error in a change, were: density 1% low and 5% (45 cases); Young's modulus 18% low and 21% (29 cases); index 1% high and 3% (34 cases); dielectric constant κ 3% low and 37% (76 cases); Tauc gap 13% low and 23% (31 cases, and 1 with no value). Over amorphous materials of all sorts, they were 1% high and 2% for 50 bond lengths, and 1% high and 13% for 53 coordination numbers. No formation energy or thermal conductivity was compared.", "properties": {"density": {"bar": "met", "least_change_taken_as_resolved": "12%"}, "Young's modulus": {"bar": "missed, with an error in a change of 21% (23% among films), against a bar of 11% and 64% for predicting no change", "least_change_taken_as_resolved": "26%"}, "refractive index": {"bar": "missed, with an error in a change of 4.1% among films, against a bar of 3.5% and 19% for predicting no change", "least_change_taken_as_resolved": "7%"}, "dielectric constant κ": {"bar": "missed, with an error in a change of 37% (45% among films), against a bar of 15% and 90% for predicting no change", "least_change_taken_as_resolved": "57%"}, "Tauc gap": {"bar": "missed, with an error in a change of 23%, against a bar of 9% and 39% for predicting no change", "least_change_taken_as_resolved": "26%"}, "mean bond length": {"bar": "missed, with an error in a change of 2.7% among films, against a bar of 2% and 22% for predicting no change", "least_change_taken_as_resolved": "4%"}, "mean coordination number": {"bar": "missed, with an error in a change of 13% (15% among films), against a bar of 10% and 69% for predicting no change", "least_change_taken_as_resolved": "17%"}}}, "atoms_in_the_cell": {"O": 72, "Si": 9, "Ta": 20, "Te": 2}, "density_g_per_cm3": 5.915, "youngs_modulus_gpa": 85.042, "mean_coordination": 5.032, "mean_bond_length_angstrom": 1.87, "formation_energy_ev_per_atom": -2.87, "static_dielectric_constant": 14.085, "refractive_index": 1.927, "tauc_gap_ev": 4.615, "bulk_modulus_gpa": 51.373, "shear_modulus_gpa": 34.736, "electronic_dielectric_constant": 3.576, "hse06_gap_between_levels_at_gamma_ev": 4.659, "failures": [], "structure_from_the_learned_potential": {"cubic_cell_side_angstrom": 11.45, "positions_angstrom": {"O": [[7.14, 10.56, 6.181], [9.659, 11.351, 2.847], [10.783, 1.629, 7.023], [4.124, 3.467, 10.081], [4.499, 2.311, 1.775], [0.282, 10.725, 1.432], [1.232, 3.834, 0.055], [2.218, 5.839, 6.517], [3.005, 10.495, 0.964], [3.707, 0.943, 10.869], [8.84, 3.501, 11.118], [6.318, 3.612, 3.316], [9.194, 5.674, 0.857], [3.99, 5.078, 4.704], [0.423, 8.066, 6.392], [10.327, 6.515, 7.94], [4.099, 1.571, 8.176], [2.213, 5.03, 9.084], [9.314, 9.526, 5.444], [8.163, 9.688, 0.974], [4.398, 4.813, 2.088], [5.862, 11.396, 1.12], [7.132, 10.021, 3.486], [2.153, 3.691, 2.881], [6.823, 3.559, 8.463], [2.635, 6.381, 2.756], [5.282, 6.973, 3.251], [11.123, 8.763, 3.293], [6.359, 1.589, 5.781], [5.324, 9.266, 4.868], [3.973, 7.144, 9.132], [10.968, 5.005, 10.219], [1.918, 2.203, 9.375], [5.793, 5.473, 10.274], [7.141, 1.039, 3.518], [4.38, 7.201, 5.995], [2.227, 8.992, 8.337], [9.163, 10.947, 7.696], [8.5, 1.396, 9.086], [0.391, 10.755, 5.24], [10.824, 2.456, 1.232], [10.593, 8.142, 0.778], [7.007, 6.83, 0.638], [10.682, 2.583, 9.355], [4.531, 11.412, 6.042], [0.361, 2.463, 4.713], [8.362, 5.292, 9.652], [2.783, 9.283, 5.743], [9.11, 2.893, 4.871], [10.611, 0.293, 10.619], [9.254, 3.789, 7.404], [10.964, 5.214, 5.379], [3.152, 2.12, 5.614], [3.055, 5.822, 0.084], [4.66, 11.389, 3.379], [0.2, 5.47, 1.676], [0.154, 10.671, 8.244], [8.532, 0.941, 0.85], [7.406, 7.346, 5.29], [3.991, 9.649, 10.068], [0.374, 4.186, 7.501], [4.702, 4.95, 7.352], [7.075, 6.143, 7.724], [8.231, 8.564, 7.672], [1.369, 8.973, 11.02], [2.326, 0.947, 2.839], [6.799, 4.241, 5.914], [8.675, 7.772, 10.266], [4.737, 9.168, 7.563], [8.258, 7.716, 2.694], [6.499, 3.76, 0.786], [2.21, 0.121, 7.075]], "Si": [[3.529, 0.971, 6.773], [3.768, 8.682, 8.757], [3.8, 5.733, 6.194], [5.446, 3.583, 1.967], [4.294, 8.811, 6.031], [3.542, 2.034, 9.651], [8.435, 9.869, 6.788], [6.37, 4.727, 7.411], [4.096, 5.904, 3.29]], "Ta": [[4.082, 0.457, 1.723], [8.687, 7.86, 0.834], [10.351, 0.608, 8.637], [10.538, 4.33, 0.433], [0.845, 3.771, 9.374], [8.636, 3.22, 9.119], [3.917, 5.413, 9.938], [10.569, 3.266, 6.112], [10.465, 10.188, 4.158], [0.334, 6.203, 6.686], [7.515, 11.229, 1.964], [6.023, 11.281, 4.851], [6.76, 8.044, 3.858], [1.983, 4.987, 1.482], [8.607, 6.955, 8.573], [7.369, 5.176, 11.314], [1.298, 9.869, 6.849], [7.231, 2.829, 4.755], [2.058, 2.272, 4.064], [10.392, 0.671, 0.973]], "Te": [[2.397, 10.578, 10.576], [0.76, 8.845, 1.437]]}}, "structure_relaxed_by_dft": {"cubic_cell_side_angstrom": 11.401, "positions_angstrom": {"O": [[7.163, 10.636, 6.112], [9.591, 11.245, 2.833], [10.773, 1.609, 7.016], [4.121, 3.488, 10.013], [4.512, 2.302, 1.918], [0.265, 10.597, 1.504], [1.234, 3.825, 0.068], [2.191, 5.782, 6.414], [2.939, 10.406, 0.946], [3.693, 1.029, 10.944], [8.804, 3.481, 11.09], [6.455, 3.732, 3.172], [9.141, 5.656, 0.85], [4.017, 5.058, 4.648], [0.464, 8.042, 6.456], [10.2, 6.497, 7.875], [4.084, 1.497, 8.201], [2.176, 5.044, 9.016], [9.259, 9.404, 5.432], [8.057, 9.62, 0.922], [4.414, 4.832, 2.029], [5.805, 11.358, 1.071], [7.096, 9.997, 3.448], [2.167, 3.729, 2.887], [6.744, 3.502, 8.415], [2.652, 6.403, 2.739], [5.304, 6.971, 3.233], [11.114, 8.611, 3.299], [6.156, 1.665, 5.625], [5.349, 9.227, 4.873], [3.925, 7.11, 8.988], [10.92, 5.004, 10.195], [1.913, 2.2, 9.368], [5.772, 5.565, 10.213], [7.107, 1.068, 3.451], [4.38, 7.171, 5.998], [2.298, 9.137, 8.394], [9.193, 10.861, 7.666], [8.48, 1.334, 9.088], [0.352, 10.67, 5.205], [10.792, 2.454, 1.294], [10.516, 8.109, 0.762], [6.939, 6.733, 0.794], [10.622, 2.587, 9.329], [4.511, 11.316, 6.041], [0.427, 2.478, 4.73], [8.327, 5.214, 9.572], [2.794, 9.241, 5.773], [9.08, 2.796, 4.853], [10.653, 0.302, 10.609], [9.181, 3.728, 7.365], [10.863, 5.187, 5.362], [3.231, 2.161, 5.595], [3.034, 5.853, 0.054], [4.612, 11.296, 3.325], [0.198, 5.485, 1.674], [0.202, 10.617, 8.266], [8.533, 0.923, 0.816], [7.404, 7.292, 5.313], [4.035, 9.532, 10.134], [0.346, 4.177, 7.472], [4.643, 4.879, 7.3], [6.975, 6.092, 7.673], [8.089, 8.564, 7.668], [1.289, 8.897, 10.94], [2.289, 0.964, 2.784], [6.78, 4.216, 5.848], [8.495, 7.653, 10.253], [4.807, 9.147, 7.557], [8.305, 7.736, 2.745], [6.397, 3.697, 0.626], [2.157, 0.202, 6.961]], "Si": [[3.541, 0.985, 6.746], [3.831, 8.678, 8.746], [3.779, 5.702, 6.139], [5.453, 3.589, 1.913], [4.316, 8.785, 6.038], [3.534, 2.026, 9.659], [8.382, 9.843, 6.759], [6.307, 4.658, 7.34], [4.116, 5.905, 3.246]], "Ta": [[4.003, 0.461, 1.653], [8.61, 7.791, 0.86], [10.334, 0.605, 8.633], [10.493, 4.302, 0.455], [0.836, 3.767, 9.35], [8.561, 3.175, 9.078], [3.9, 5.414, 9.866], [10.528, 3.238, 6.076], [10.395, 10.049, 4.121], [0.312, 6.159, 6.674], [7.46, 11.172, 1.899], [5.963, 11.263, 4.781], [6.768, 8.015, 3.883], [1.987, 5.011, 1.479], [8.484, 6.921, 8.512], [7.334, 5.16, 11.25], [1.287, 9.877, 6.812], [7.202, 2.822, 4.641], [2.116, 2.281, 4.048], [10.385, 0.656, 1.017]], "Te": [[2.362, 10.407, 10.49], [0.741, 8.737, 1.451]]}}, "run_times": ["melt and quench on the learned potential PET-MAD-S 1.6 (with VASP's single points, to correct its pressure), 6 runs (96 to 103 atoms): 5,785 to 8,170 s each on 4 vCPUs (Intel Xeon).", "r²SCAN+rVV10 relaxation in VASP, 6 runs (96 to 103 atoms): 540 to 1,707 s each on 16 vCPUs (AMD EPYC, Intel Xeon).", "r²SCAN response to a field in VASP, 4 runs (96 to 103 atoms): 1,344 to 3,962 s each on 16 vCPUs (AMD EPYC, Intel Xeon).", "r²SCAN+rVV10 force constants in VASP, 4 runs (96 to 103 atoms): 528 to 2,873 s each on 16 vCPUs (AMD EPYC, Intel Xeon).", "r²SCAN+rVV10 elastic constants in VASP, 6 runs (96 to 103 atoms): 804 to 1,997 s each on 16 vCPUs (AMD EPYC, Intel Xeon).", "HSE06 levels in VASP, 4 runs (96 to 103 atoms): 237 to 448 s each on 16 vCPUs (AMD EPYC).", "r²SCAN optical spectrum in VASP, 4 runs (96 to 103 atoms): 772 to 1,181 s each on 16 vCPUs (AMD EPYC, Intel Xeon).", "r²SCAN response to a field in VASP (again, by damped steps, as the Born charges had missed their sum rule) (96 atoms): 2,239 s on 16 vCPUs (Intel Xeon)."]}